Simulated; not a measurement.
{"formula": "Rb2SnTe2S", "space_group": "P-1", "property": "refractive index and optical absorption", "method": {"name": "r²SCAN+rVV10 by independent particles, moved to HSE06's gap, without excitons, local fields, phonons or spin–orbit coupling", "program": "dft", "known_error": "In our tests on 54 crystals with direct gaps over 1.2 eV, it missed the refractive index measured below the gap by 3% on average, while Abbe numbers were about a quarter too high, and absorption near the edge was often only half the measured."}, "notes": ["If p, d or f levels of Te form a band edge, spin–orbit coupling mixes them, which can brighten a weak or forbidden transition, though not one that parity forbids, and can shrink the spread between polarisations.", "The onsets share the error of HSE06's gap. In our tests on 150 semiconductors to which it gave 1 to 4 eV, HSE06 missed the measured gap by 0.3 eV on average, and was up to about 1 eV too narrow in ionic ones.", "Coordinates of k are in the reciprocal axes of the conventional cell.", "The remaining notes are on the crystal's structure and ground state.", "The gap in r²SCAN+rVV10 is typically 20 to 30% too narrow, by our tests."], "caution": "Some of these results are doubtful; see the notes after them.", "values": {"refractive_index_at_long_wavelengths": 2.16, "electronic_permittivity": 4.67, "refractive_index_at_589_nm": 2.34, "refractive_index_at_589_nm_by_polarisation": {"at 9° from a": 2.11, "at 30° from c": 2.31, "at 33° from b": 2.57}, "birefringence_at_long_wavelengths": 0.324, "birefringence_at_589_nm": 0.461, "abbe_number": null, "onset_of_direct_absorption_at_1_per_μm_eV": 2.62, "onset_above_band_gap_eV": 0.25, "onset_of_direct_absorption_at_10_per_μm_eV": 2.86, "direct_absorption_at_589_nm_per_μm": 0, "efficiency_of_an_ideal_solar_cell_0.5_μm_thick_by_direct_absorption_percent": 9.4}, "structure": {"cell": {"a": 7.358, "b": 8.203, "c": 9.031, "alpha": 77.39, "beta": 71.83, "gamma": 68.34}, "sites": [["Rb", "2i", 0.094, 0.1778, 0.1522], ["Rb", "2i", 0.3327, 0.5718, 0.3286], ["Sn", "2i", 0.3711, 0.0506, 0.6851], ["Te", "2i", 0.1554, 0.3857, 0.737], ["Te", "2i", 0.3879, 0.7905, 0.9242], ["S", "2i", 0.2837, 0.9598, 0.4766]], "relaxed_in": "r²SCAN+rVV10", "starting_structure": "a calculated one from the Open Quantum Materials Database"}, "ground_state": {"method": "r²SCAN+rVV10", "program": "dft", "energy_above_hull_meV_per_atom": 17, "magnetic_order": "none"}, "notes_on_the_results": {"notes": ["Every transition is moved up by 0.54 eV, which makes the least direct gap 2.53 eV, as in HSE06. The band gap in HSE06 is 2.36 eV, and without phonons nothing is absorbed between the two.", "The transition across r²SCAN+rVV10's least direct gap, at the zone-boundary point k = (0, 0.5, 0), is weak: its Kane energy 2|p|²/m is 0.03 eV, as a mean over polarisations. The first transition at that point whose mean Kane energy is 1 eV or more lies 1.01 eV higher.", "Some polarisation reaches 1 per μm at 2.59 eV, and at 2.67 eV all of them do, a spread of 0.08 eV. The first polarisation lies at 26° from a and the last at 56° from a, 80° apart.", "Up to 10 eV, the mean ε₂, smoothed by 0.1 eV, has peaks of 4.2 at 3.8 eV, 6.2 at 4.9 eV and 6.9 at 7.0 eV.", "The mean index rises by 0.2388 from 656 to 486 nm, for an Abbe number of 5.6, which doesn't count, since the crystal absorbs at or near those wavelengths.", "Sunlight (AM1.5G) offers 8.0 mA/cm² above the band gap of 2.36 eV, of which a film 500 nm thick on a mirror, with no reflection at its front, absorbs 5.0 by direct transitions. With only the radiative loss of a perfect absorber with that gap, a film's efficiency would be 9.4%.", "Spin–orbit coupling, which is left out, narrows the least direct gap by 0.16 eV, and may move the onsets by as much."]}, "run_times": {"this_property": ["HSE06 single point with band energies (12 atoms, 3×3×3 k-mesh, bands at 9 k-points): 28 s on 32 vCPUs (Intel Xeon).", "r²SCAN+rVV10 single point with independent-particle optics (12 atoms, 48 k-points, 150 bands, k·p interpolation between the k-points): 42 s on 16 vCPUs (Intel Xeon).", "r²SCAN+rVV10 single point with independent-particle optics (12 atoms, 48 k-points, 1 k-point for the optics, 27 empty bands): 28 s on 16 vCPUs (Intel Xeon).", "Together these used 34 vCPU-minutes."]}}